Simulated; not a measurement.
{"formula": "AgBiCu2F8", "space_group": "I422", "property": "Bader charges", "method": {"name": "r²SCAN+U (U = 3 eV on Cu), with Bader's analysis of the density", "program": "our DFT code", "known_error": "In our tests on over 100 crystals, our DFT code's and VASP's mean charges of an element differed by 0.01 e in the median, and by about 0.3 e at most, in perchlorates, where our DFT code's match a calculation with all the electrons."}, "notes": ["A Bader charge is not an oxidation state: in a salt it's usually smaller, and in an alloy it also counts how the atoms share the space.", "Our own script averages the atoms' charges, and gives any maximum of the density on a bond between two like atoms of a non-metal or metalloid to those atoms.", "The values leave out spin–orbit coupling.", "The remaining notes are on the crystal's structure and ground state.", "In our tests on five chlorides and bromides, the gap in r²SCAN with a U was up to 1.5 eV too narrow. We have tested no fluoride, whose gap may be several eV too narrow.", "With spin–orbit coupling a gap in r²SCAN+U is usually too narrow, so it needn't be nearer the real one than the gap without.", "r²SCAN+U can choose the wrong magnetic order, or give one to a crystal that really has none.", "Where Cu is beyond divalent, the gap and the moments can be false: r²SCAN with a U gave both to LaCuO₃, whose films are paramagnetic metals (Wang et al., arXiv:2504.07369, 2025)."], "structure": {"cell": {"a": 5.541, "c": 10.499}, "sites": [["Ag", "2a", 0, 0, 0], ["Bi", "2b", 0, 0, 0.5], ["Cu", "4d", 0, 0.5, 0.25], ["F", "16k", 0.1632, 0.3134, 0.6253]], "relaxed_in": "r²SCAN+U (U = 3 eV on Cu)", "starting_structure": "a calculated one, made by putting other elements into a structure from the Materials Project or the Crystallography Open Database and relaxing it with the learned potential PET-OMat"}, "values": {"mean_charges_e": {"Ag": 0.83, "Bi": 2.31, "Cu": 1.41, "F": -0.75}, "mean_basin_volumes_Å3": {"Ag": 18.0, "Bi": 15.8, "Cu": 10.5, "F": 13.3}}, "ground_state": {"method": "r²SCAN+U", "program": "our DFT code", "energy_above_hull_meV_per_atom": 5, "magnetic_order": "antiferromagnetic"}, "run_times": {"this_property": ["Our DFT code, r²SCAN+U single point with Bader charges (24 atoms, 128 k-points, spin-polarised): 60 s on 16 vCPUs (AMD EPYC)."]}}